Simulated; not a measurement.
{"formula": "TiAg3Au12", "space_group": "P4/mmm", "property": "Bader charges", "method": {"name": "r²SCAN, with Bader's analysis of the density", "program": "our DFT code", "known_error": "In our tests on over 100 crystals, our DFT code's and VASP's mean charges of an element differed by 0.01 e in the median, and by about 0.3 e at most, in perchlorates, where our DFT code's match a calculation with all the electrons."}, "notes": ["Sites are numbered by element in the order of the structure's list, and are given only where an element's atoms differ by 0.05 e or more.", "A Bader charge is not an oxidation state: in a salt it's usually smaller, and in an alloy it also counts how the atoms share the space.", "Our own script averages the atoms' charges, and gives any maximum of the density on a bond between two like atoms of a non-metal or metalloid to those atoms.", "Electrons between the atoms, as in an electride, count as an atom's unless the density has a maximum there.", "The values leave out spin–orbit coupling.", "The remaining notes are on the crystal's structure and ground state.", "r²SCAN can give a metal moments that are too large, or that the real one lacks, and can choose the wrong order."], "values": {"mean_charges_e": {"Ti": 1.56, "Ag": 0.29, "Au": -0.2}, "charges_of_unlike_sites_e": {"Au1": -0.46, "Au2": -0.1, "Au3": -0.12, "Au4": -0.31, "Au5": -0.1}, "mean_basin_volumes_Å3": {"Ti": 10.2, "Ag": 15.3, "Au": 18.5}}, "structure": {"cell": {"a": 4.112, "c": 16.455}, "sites": [["Ti", "1a", 0, 0, 0], ["Ag", "1b", 0, 0, 0.5], ["Ag", "2g", 0, 0, 0.2496], ["Au", "1c", 0.5, 0.5, 0], ["Au", "1d", 0.5, 0.5, 0.5], ["Au", "2h", 0.5, 0.5, 0.2492], ["Au", "4i", 0, 0.5, 0.1218], ["Au", "4i", 0, 0.5, 0.3746]], "relaxed_in": "r²SCAN", "starting_structure": "a calculated one from the Alexandria database"}, "ground_state": {"method": "r²SCAN", "program": "our DFT code", "energy_above_hull_meV_per_atom": 35, "magnetic_order": "antiferromagnetic"}, "run_times": {"this_property": ["Our DFT code, r²SCAN single point with Bader charges, with its SCF unconverged (32 atoms, 384 k-points, spin-polarised): 30 min on 16 vCPUs (Intel Xeon).", "Our DFT code, r²SCAN single point with Bader charges (32 atoms, 384 k-points, spin-polarised): 40 min on 32 vCPUs (Intel Xeon).", "Together these used 29 vCPU-hours."]}}